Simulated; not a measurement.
{"formula": "ScRuAl", "space_group": "I4mm", "property": "plasma frequency and Fermi velocity", "method": {"name": "r²SCAN", "program": "The DFT code and BoltzTraP2 26.3.1", "known_error": "In our tests on 28 metals, its plasma frequencies missed the measured ones by 13% in the median and were mostly too high, most of all in the magnets Fe and FeSn, at 1.7 and 2.6 times the measured."}, "notes": ["BoltzTraP2 interpolated the bands from 918 irreducible k-points. The sums over the Fermi surface are at 300 K, without spin–orbit coupling. The plasma frequency is Drude's, unscreened. All electrons are taken to have one mean free path λ, which isn't calculated. Correlations that make electrons heavier are left out."], "caution": "Some of these results are doubtful; see the notes after them.", "structure": {"cell": {"a": 3.202, "c": 9.572}, "sites": [["Sc", "2a", 0, 0, 0], ["Ru", "2a", 0, 0, 0.3328], ["Al", "2a", 0, 0, 0.7034]], "relaxed_in": "r²SCAN", "starting_structure": "a calculated one from the Open Quantum Materials Database"}, "values": {"plasma_frequency_eV": 0.52, "rms_fermi_velocity_1e5_m_per_s": 2.03, "resistivity_times_mean_free_path_1e-16_ohm_m2": 404, "lowest_plasma_frequency_eV": 0.44, "highest_plasma_frequency_eV": 0.64, "resistivity_times_mean_free_path_along_best_axis_1e-16_ohm_m2": 304, "resistivity_times_mean_free_path_along_worst_axis_1e-16_ohm_m2": 484}, "ground_state": {"method": "r²SCAN", "program": "dft", "energy_above_hull_meV_per_atom": 3, "magnetic_order": "none"}, "notes_on_the_results": {"notes": ["The plasma frequency is 0.44 eV in the ab plane and 0.64 along c, with a root mean square of 0.52. On their own k-mesh, these sums have 0.041 states per eV and atom at the Fermi level.", "The resistivity times λ is 484 × 10⁻¹⁶ Ω m² in the ab plane and 304 along c, with a harmonic mean of 404.", "In this method it has few carriers, whose number rests on a slight overlap of the bands, so these figures are only rough.", "The remaining notes are on the crystal's structure and ground state.", "The ground state's bands, in r²SCAN, touch or overlap only slightly, and that functional can close a real gap."]}, "run_times": {"this_property": ["r²SCAN single point with band energies, 5 runs (3 atoms, 864 k-points): from 9 s (bands at 153 k-points) to 21 s (bands at 918 k-points) on 4 vCPUs (AMD EPYC), summing to 63 s.", "BoltzTraP2, band interpolation and Boltzmann transport, 3 runs (3 atoms, 2 bands): from 3 s (153 irreducible k-points) to 6 s (918 irreducible k-points) on 4 vCPUs (Intel Xeon), summing to 12 s.", "Together these used 5.0 vCPU-minutes."]}}